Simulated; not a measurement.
{"property": "capture of carriers at a defect's level", "host": "3C-SiC", "formula": "SiC", "space_group": "F-43m", "defect": "Cr on a site of Si", "symbol": "Cr_Si", "level": "(+1/0)", "series": ["Capture at the levels of Cr_Si in 3C-SiC", "Capture at the (+1/0) level of Cr_Si in 3C-SiC, alone and with a neighbouring defect", "Capture at the (+1/0) level of defects on a site of Si in 3C-SiC", "Capture at the (+1/0) level of Cr on a group-IV site, in several hosts"], "method": "Every value is calculated by DFT, and not measured, in our plane-wave PAW DFT code. Each is under its method's name: the screened hybrid HSE06; DD-r²SCAN, which is r²SCAN with a share of 1/ε∞ = 0.153 of unscreened exact exchange; the middle-range hybrid HISS; or plain r²SCAN, whose gap is too narrow. The cell has 216 sites, on r²SCAN's lattice, with a shifted 2×2×2 k-mesh and smooth cutoffs centred on 390 eV (HSE06 and HISS) and 480 eV (DD-r²SCAN and r²SCAN). Each charge's start came from a search of many sites, shapes and spins in r²SCAN and HSE06. HSE06 relaxed those starts. To find two states that a downhill path joins, one charge's structure is then given the other charge and relaxed. Each method relaxed both states at those spins, and followed each along the line through the minima, with closed shells kept unpolarised. Lower electronic states were searched for at both minima's structures, and not at the other points. The points take a looser SCF tolerance than the default, which moved a test's energy by under 0.2 meV. Where the carrier leaves its orbital on the defect, the difference of the two curves is extended as a straight line. Levels have Kumagai and Oba's correction (Phys. Rev. B 89, 195205), and count from that method's own band edges. The ions beyond the cell are added, as a second vibration that a point charge displaces, to the relaxation energies, Huang–Rhys factors, light, barriers and cross-sections. Cross-sections follow Alkauskas, Yan and Van de Walle (Phys. Rev. B 90, 075202), on each method's anharmonic curves. All take HSE06's electron–phonon coupling with the bands within 26 meV of the edge, uncorrected for the cell's charge, and a point charge's Sommerfeld factor at HSE06's harmonic mean mass. That analysis is by our own code. There is no spin–orbit coupling, dispersion term, vibrational entropy or narrowing of the gap by vibrations.", "lab_check": {"result": "This kind missed most of the marks that were set before it was compared with measurements. Only its levels passed. The figures are HSE06's, mostly for Si, Ge and GaN, and no gate oxide or silicon nitride was checked.", "levels": "Passed in HSE06 and DD-r²SCAN, and missed in the other two. 55 of 57 were found, and missed by 0.13 eV on average (10% of the gap), and by up to 0.67. DD-r²SCAN's missed by 0.13, HISS's by 0.18 and r²SCAN's by 0.28. Differences within a host missed by 0.14 eV, which is 90% of their mean size, though those over 0.2 eV had the right sign in 93% of pairs. The only three in oxides (Ga₂O₃ and ZnO) were all about 0.4 eV too shallow (34 to 71% of their depth). HSE06's gaps of GaN and AlN are 8% too narrow, and the other hybrids' 5 to 16% too wide. Oxides' gaps may be further off.", "relaxation_energies": "Missed. 20 were too large by 0.17 eV on average (53% of the measured mean), as an offset and not a factor, and the other hybrids' were larger still. In GaN about 0.07 eV of that comes from how the measured ones are defined. Changes within a host were good to 28%, and those over 0.1 eV had the right sign in 96% of pairs. Ten phonon energies were 37% too low, largely as they leave out the ions beyond the cell.", "light": "Missed. All 16 energies were too low, by 0.45 eV on average (17%; DD-r²SCAN's missed by 12% and HISS's by 11%) and by up to 1.3 in ZnO, though changes over 0.2 eV within a host all had the right sign. Ten widths in GaN were within 11% on average, but their order was unreliable.", "cross_sections": "Missed badly. 30 of 44 got a value. The 16 that release under three times their relaxation energy were off by a median factor of 10, and by up to 10⁵. The other 14 were off by a median factor of about 6,000, and by up to 10¹⁰ or more, nearly all too low, as were all 7 at attractive centres.", "barriers": "Missed. The cross-sections' own had a value for only 11, which missed by 0.02 eV on average, or as much as their size. Of the 16 classical barriers on the curves, 8 were under 0.1 eV, and the rest were 0.12 to 2.3 eV. So a high barrier or a small cross-section here doesn't show that the real capture is slow."}, "known_error": "A random sample, of 69 levels of 25 defects, was repeated in HSE06 in a cell about twice as large, at one k-point. In gaps over 2 eV the levels moved by 0.3% of the gap on average, the relaxation energies by 1.5% of their mean and the barriers by 5% of theirs. In narrower gaps those were 1.3%, 7% and 27%, the last mostly in a few cases. Cross-sections typically moved under twofold, but at worst by over 10⁵ (in Ge). By the later, fuller set of those repeats, about one in nine distances between the minima, and one in seven Huang–Rhys factors, moved by 10% or more. Searching 26 crossings in all coordinates changed their barriers by about 20% of their mean, and lowered 5 by over 0.1 eV. In a small cell, VASP's HSE06 repeated 172 sums of the two relaxation energies to 0.3% of their mean in the wider gaps, and to 0.5% in the narrower. In one more it ended in another electronic state, and was 55% higher. A barrier that rests on an extended curve is rough. Searching 47 defects again, with three times the random moves, found a state that was over 0.1 eV lower at 5 of their 154 stable charges (3%), all in oxides.", "definitions": "Q is the mass-weighted distance along the straight line from the higher charge's minimum (x = 0) to the lower's (x = 1). A charge's relaxation energy is its energy at the other's structure above its own minimum. Its phonon energy is from the cell's curvature along Q about that minimum, and its Huang–Rhys factor counts the phonons in its relaxation. A barrier on the curves is the least classical energy at which the two states meet, with the carrier at its band's edge. Tunnelling or a crossing off the line can make a real activation energy far lower, and a repulsive centre's field adds to it. Marcus's is (released − λ)²/4λ, for the mean relaxation energy λ, where the two are within twofold. A capture is inverted if it releases more than the final charge's relaxation energy. Light's energies are vertical ones, between the level and that band's edge. They're given where they lie in the gap and both charges keep the carrier on the defect, and don't show that it glows. A width is at half height, for a Gaussian. It takes one vibration along the line for all those in the cell, and so is narrower than they would give wherever soft and stiff ones both take part. A cross-section is for direct capture by many phonons alone, into one final structure, and is the coefficient over √(3kT/m), with the density-of-states mass. It leaves out capture through excited or hydrogen-like states, other vibrations, Auger capture and light, so a real one can be far larger. The carrier is taken to be in its band, though many oxides trap holes by themselves. A host's atom between the sites, with an empty site beside it, has sometimes just swung aside by about 1 Å, with its bonds whole. A small v is a vacancy.", "band_gap_eV": {"HSE06": 2.23, "DD-r²SCAN": 2.6, "HISS": 2.75, "r²SCAN": 1.72}, "level_above_valence_band_eV": {"HSE06": 0.13, "DD-r²SCAN": 0.21, "HISS": 0.09, "r²SCAN": 0.08}, "distance_between_the_minima_u½Å": {"HSE06": 0.58, "DD-r²SCAN": 0.58, "HISS": 0.6, "r²SCAN": 0.52}, "longest_move_of_an_atom_Å": {"HSE06": 0.06, "DD-r²SCAN": 0.06, "HISS": 0.06, "r²SCAN": 0.05}, "part_of_each_relaxation_energy_from_ions_beyond_the_cell_eV": 0.08, "states": [{"charge": 1, "net_spin_μB": 1, "structure_in_HSE06": "One Cr lies on a 4-fold site of Si, with 4 C at 1.89 Å.", "relaxation_energy_eV": {"HSE06": 0.33, "DD-r²SCAN": 0.33, "HISS": 0.35, "r²SCAN": 0.27}, "phonon_energy_meV": {"HSE06": 81, "DD-r²SCAN": 81, "HISS": 80, "r²SCAN": 79}, "Huang_Rhys_factor": {"HSE06": 3.8, "DD-r²SCAN": 3.8, "HISS": 4.0, "r²SCAN": 3.0}}, {"charge": 0, "net_spin_μB": 2, "structure_in_HSE06": "One Cr lies on a 4-fold site of Si, with 4 C at 1.94 Å.", "relaxation_energy_eV": {"HSE06": 0.35, "DD-r²SCAN": 0.35, "HISS": 0.37, "r²SCAN": 0.3}, "phonon_energy_meV": {"HSE06": 81, "DD-r²SCAN": 82, "HISS": 82, "r²SCAN": 81}, "Huang_Rhys_factor": {"HSE06": 4.0, "DD-r²SCAN": 3.9, "HISS": 4.3, "r²SCAN": 3.4}}], "electron_capture": {"reaction": "Cr_Si(+1) + e⁻ → Cr_Si(0)", "centre": "attractive", "energy_released_eV": {"HSE06": 2.1, "DD-r²SCAN": 2.39, "HISS": 2.66, "r²SCAN": 1.65}, "barrier_on_the_curves_eV": {"DD-r²SCAN": "over 2.5", "HISS": "over 2.5"}, "Marcus's_barrier_eV": {"HSE06": 2.26, "DD-r²SCAN": "over 2.5", "HISS": "over 2.5", "r²SCAN": 1.64}, "emitted_light_eV": {"HSE06": 1.75, "DD-r²SCAN": 2.04, "HISS": 2.29, "r²SCAN": 1.35}, "its_width_at_0_K_eV": {"HSE06": 0.42, "DD-r²SCAN": 0.42, "HISS": 0.44, "r²SCAN": 0.4}, "doubts_on_the_cross_section": "In HSE06 the capture releases over three times its relaxation energy, where one vibration gives far too little, and other routes usually take over. The coupling along the line is very weak, as it is where symmetry forbids it, so other vibrations, or a band just past the edge, may carry the capture. An attractive centre often captures much faster through its hydrogen-like states.", "direct_multiphonon_cross_section_at_300_K_cm²": {"HSE06": "under 1e-24", "DD-r²SCAN": "under 1e-24", "HISS": "under 1e-24", "r²SCAN": "under 1e-24"}, "in_HSE06": {"coupling_eV_per_u½Å": 0.0, "coupling_taken_at": "Cr_Si(+1)", "Sommerfeld_factor_at_300_K": 8.8}}, "hole_capture": {"reaction": "Cr_Si(0) + h⁺ → Cr_Si(+1)", "centre": "neutral", "energy_released_eV": {"HSE06": 0.13, "DD-r²SCAN": 0.21, "HISS": 0.09, "r²SCAN": 0.08}, "barrier_on_the_curves_eV": {"HSE06": 0.03, "DD-r²SCAN": 0.01, "HISS": 0.05, "r²SCAN": 0.04}, "Marcus's_barrier_eV": {"HSE06": 0.03, "DD-r²SCAN": 0.01, "HISS": 0.05, "r²SCAN": 0.04}, "absorbed_light_that_frees_the_carrier_eV": {"HSE06": 0.48, "DD-r²SCAN": 0.56, "HISS": 0.47, "r²SCAN": 0.37}, "doubts_on_the_cross_section": "The coupling along the line is very weak, as it is where symmetry forbids it, so other vibrations, or a band just past the edge, may carry the capture.", "direct_multiphonon_cross_section_at_300_K_cm²": {"HSE06": 2.3e-22, "DD-r²SCAN": 4.5e-22, "HISS": 1.5e-22, "r²SCAN": 1.9e-22}, "its_range_among_the_hybrids_in_decades": 0.5, "in_HSE06": {"coupling_eV_per_u½Å": 0.0, "coupling_taken_at": "Cr_Si(+1)", "Sommerfeld_factor_at_300_K": 1.0, "coefficient_at_300_K_cm³_per_s": 2e-15, "cross_section_cm²": {"150 K": 3.3e-22, "450 K": 1.8e-22}, "its_activation_energy_near_300_K_eV": -0.01}}, "agreement_between_methods": {"the_level_lies": {"in the gap's lower half": "HSE06, DD-r²SCAN, HISS and r²SCAN"}, "the_lower_barrier_on_the_curves_is": {"the hole's": "HSE06, DD-r²SCAN, HISS and r²SCAN"}, "the_electron's_capture_is": {"inverted": "HSE06, DD-r²SCAN, HISS and r²SCAN"}, "the_hole's_capture_is": {"not inverted": "HSE06, DD-r²SCAN, HISS and r²SCAN"}, "range_of_λ_among_the_hybrids_as_percent_of_its_mean": 5}, "atoms_in_HSE06": {"orbital_that_takes_the_carrier": "By Löwdin's projections at x = 0.5 and one k-point, which can make like atoms differ, it has 73% on Cr1 (mostly d), and 1% on the half of the atoms that is furthest from the defect.", "bonds_and_near_distances_that_change_most_Å_from_+1_to_0": ["C4–Cr1 1.893 → 1.945", "C1–Cr1 1.893 → 1.945", "C2–Cr1 1.894 → 1.945", "C3–Cr1 1.894 → 1.945", "C2–Si2 1.926 → 1.880", "Si1–C4 1.926 → 1.880"], "columns": "atom | place at x = 0, in Å from the defect's middle | move to x = 1, in Å | moments at x = 0 and 1, in μB | Bader charges likewise", "nearest_atoms": ["Cr1 | 0.00 0.00 0.00 | 0.00 0.00 0.00 | 1.15 2.05 | 1.48 1.46", "C1 | -1.08 -1.08 1.11 | -0.04 -0.04 0.01 | -0.03 -0.03 | -2.36 -2.51", "C2 | 1.08 1.08 1.11 | 0.04 0.04 0.01 | -0.03 -0.03 | -2.36 -2.51", "C3 | -1.08 1.08 -1.11 | -0.04 0.04 -0.01 | -0.03 -0.03 | -2.36 -2.51", "C4 | 1.08 -1.08 -1.11 | 0.04 -0.04 -0.01 | -0.03 -0.03 | -2.36 -2.51", "Si1 | 2.19 -2.19 0.02 | 0.00 0.00 -0.01 | 0.00 0.01 | 2.84 2.85", "Si2 | 2.19 2.19 -0.02 | 0.00 0.00 0.01 | 0.00 0.01 | 2.84 2.85"]}, "curves_in_HSE06": {"columns": "x | Q in u½Å | the cell's energy in eV above its own minimum, of Cr_Si(+1) | of Cr_Si(0). Brackets mark a point that the curve leaves out, as one charge's electrons are changing their state there or before it, and a dash one that wasn't obtained.", "points": ["-3.04 | -1.76 | 2.609 | 4.561", "-2.26 | -1.31 | 1.408 | 2.935", "-1.50 | -0.87 | 0.607 | 1.710", "-0.74 | -0.43 | 0.144 | 0.819", "0.00 | 0.00 | 0.000 | 0.270", "0.25 | 0.14 | 0.016 | 0.151", "0.50 | 0.29 | 0.064 | 0.067", "0.75 | 0.43 | 0.144 | 0.017", "1.00 | 0.58 | 0.254 | 0.000", "1.72 | 1.00 | 0.737 | 0.138", "2.51 | 1.45 | 1.520 | 0.596", "3.32 | 1.92 | (1.743) | 1.396", "4.18 | 2.42 | – | 2.595"]}, "host_crystal": {"primitive_cell_Å": ["2.1783 -2.1783 0.0000", "-2.1783 0.0000 -2.1783", "2.1783 2.1783 0.0000"], "supercell_matrix": [[-3, 0, 3], [-3, 0, -3], [-3, -6, -3]], "nearest_image_Å": 13.1, "means_over_directions_in_r²SCAN": {"optical_permittivity": 6.55, "static_permittivity": 9.86, "mean_longitudinal_optical_phonon_meV": 121}, "masses_of_one_band_and_valley_in_HSE06": {"electron": {"density_of_states": 0.32, "harmonic_mean": 0.28}, "hole": {"density_of_states": 1.7, "harmonic_mean": 0.46}}}, "run_times": ["HSE06 relaxation and search for lower electronic states in our DFT code, 3 runs (216 atoms): 34 to 74 s each on one H100.", "HSE06 in our DFT code: both charges' relaxations, the points of both curves, and the searches for lower electronic states (216 atoms): 339 s on one H100.", "HSE06 relaxation of the perfect supercell, and band edges in the primitive cell, in our DFT code (216 atoms): 14 s on one H200.", "HSE06 electron–phonon couplings with the band edges in our DFT code (216 atoms): 131 s on one H100.", "DD-r²SCAN in our DFT code: both charges' relaxations, the points of both curves, and the searches for lower electronic states (216 atoms): 496 s on one H100.", "DD-r²SCAN relaxation of the perfect supercell, and band edges in the primitive cell, in our DFT code (216 atoms): 14 s on one H200.", "HISS in our DFT code: both charges' relaxations, the points of both curves, and the searches for lower electronic states (216 atoms): 426 s on one H100.", "HISS relaxation of the perfect supercell, and band edges in the primitive cell, in our DFT code (216 atoms): 27 s on one H200.", "r²SCAN in our DFT code: both charges' relaxations, the points of both curves, and the searches for lower electronic states (216 atoms): 1,983 s on 32 vCPUs (Intel Xeon 6975P-C).", "r²SCAN relaxation of the perfect supercell, and band edges in the primitive cell, in our DFT code (216 atoms): 96 s on 32 vCPUs (Intel Xeon)."]}